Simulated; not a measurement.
{"formula": "NpTiI6", "space_group": "P-31m", "property": "magnetic ground state among collinear orders", "method": {"name": "r²SCAN+U+rVV10 (U = 1.4 eV on Ti)", "program": "dft", "known_error": "On oxides and halides with a U in our tests, it told rightly whether a magnet has a net moment or is an antiferromagnet in 158 of 184, missed measured ordered moments by 0.3 μB on average, and gave an order to 10 of 11 that really have none."}, "notes": ["The moments are spins alone, and a site's is that within a sphere whose radius is about 0.4 of its atom's shortest bond.", "The values with spin–orbit coupling rest on a further run, with no atom moved and the spins started along c. All the others leave it out. A small change in an actinide's spin doesn't show that the coupling matters little.", "A partly filled 5f shell has several states in r²SCAN, and a calculation can end in one that is up to 0.1 eV per atom above the lowest, with another gap and another ranking of the magnetic orders.", "The moments on neptunium are the spins alone, without the orbital moment, which opposes the spin and is usually as large or larger. The real moments on neptunium, and their order, may be quite different, or they may vanish.", "The fillings of the 5f orbitals in these states weren't compared, so some of the difference between them may not be a coupling of the spins.", "r²SCAN puts the filled 5f levels of neptunium too high and the empty ones too low, so the real gap may be much wider than r²SCAN's, as it was by 1.5 to 2 eV in our tests of three dioxides.", "With spin–orbit coupling a gap in r²SCAN+U+rVV10 is usually too narrow, so it needn't be nearer the real one than the gap without."], "caution": "Some of these results are doubtful; see the notes after them.", "values": {"magnetic_order": "ferrimagnetic", "kind_of_order_is_decided_in_this_method": false, "net_moment_μB_per_formula_unit": 3.0, "magnetisation_T": 0.11, "site_moments_μB": {"Np": 3.81, "Ti": -0.91}, "with_spin_orbit": {"sizes_of_spin_moments_μB": {"Np": 3.67, "Ti": 0.91}, "net_spin_moment_μB_per_formula_unit": 2.88}, "without_it_on_the_same_k_points": {"sizes_of_spin_moments_μB": {"Np": 3.81, "Ti": 0.91}, "net_spin_moment_μB_per_formula_unit": 3.0}}, "structure": {"cell": {"a": 7.267, "c": 7.279}, "sites": [["Np", "1a", 0, 0, 0], ["Ti", "1b", 0, 0, 0.5], ["I", "6k", 0.3223, 0, 0.2781]], "relaxed_in": "r²SCAN+U+rVV10 (U = 1.4 eV on Ti)", "starting_structure": "a calculated one from the Alexandria database"}, "ground_state": {"method": "r²SCAN+U+rVV10", "program": "dft", "energy_above_hull_meV_per_atom": 39}, "notes_on_the_results": {"notes": ["By their coarse meshes of k-points, the list's energies can be several meV off.", "The crystal's relaxation began in space group C2/m with 8 atoms in the primitive cell, and ended within 0.03 Å of the higher symmetry of space group P-31m.", "The magnetic order is undecided, since the lowest states are too close to rank with confidence. One of them has opposed spins and no net moment, and the values are for another. Spins are opposed in all of the Np–Ti pairs at 3.64 Å.", "This is the lowest state found from 14 collinear starts. The list's distances and energies, per Np or Ti atom, are from rougher runs with fewer k-points, on the structure relaxed from parallel spins. With the two compared states relaxed and with the full k-points, this state lies 29 meV per Np or Ti atom below parallel spins. The list leaves out further states, from −21 up.", "The electrons with a U may settle in several states, and this is the lowest that a search found in this cell."]}}